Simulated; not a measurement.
{"formula": "GeSeCl2", "space_group": "Pnna", "property": "electric field gradients and quadrupole couplings", "method": {"name": "r²SCAN+rVV10", "program": "dft", "known_error": "In our tests on 74 crystals, 83 quadrupole couplings of various elements lay typically 10% from the measured ones, and within 25% four times in five, though small ones can be far off."}, "notes": ["The gradients are for atoms at rest. Vzz is the tensor's principal value of largest size. A coupling is the size of eQVzz/h, for the isotope's tabulated quadrupole moment Q (Stone, IAEA, INDC(NDS)-0833, 2021).", "The remaining notes are on the crystal's structure and ground state.", "The gap of a halide in r²SCAN+rVV10 is typically 25 to 35% too narrow, by our tests."], "structure": {"cell": {"a": 5.68, "b": 5.368, "c": 15.02}, "sites": [["Ge", "4c", 0.25, 0, 0.1702], ["Se", "4d", -0.0158, 0.25, 0.25], ["Cl", "8e", 0.0241, 0.7192, 0.4127]], "relaxed_in": "r²SCAN+rVV10", "starting_structure": "a calculated one from the Alexandria database"}, "values": {"sites": {"Ge": {"Vzz_1e21_V_per_m2": -3.94, "asymmetry": 0.77, "isotope": "73Ge", "quadrupole_coupling_size_MHz": 18.7, "highest_NQR_line_MHz": 2.96}, "Se": {"Vzz_1e21_V_per_m2": -48.6, "asymmetry": 0.31}, "Cl": {"Vzz_1e21_V_per_m2": 24.8, "asymmetry": 0.07, "Vzz_axis": "towards a neighbouring Ge", "isotope": "35Cl", "quadrupole_coupling_size_MHz": 49.0, "highest_NQR_line_MHz": 24.5}}}, "ground_state": {"method": "r²SCAN+rVV10", "program": "dft", "energy_above_hull_meV_per_atom": 14, "magnetic_order": "none"}, "notes_on_the_results": {"notes": ["Among the atoms of Cl, Vzz lies along 4 different directions.", "By Löwdin's projections, Cl's p orbital along the axis of Vzz holds 1.49 electrons, and the two across it 1.92 each on average. These counts move charge from anions to cations, so they compare only between sites with like neighbours, and to about 0.03 electron. In our tests such counts followed large changes of a gradient, but not always those of about 10%."]}, "run_times": {"this_property": ["r²SCAN+rVV10 single point with electric field gradients (16 atoms, 100 k-points): 6 s on 16 vCPUs (AMD EPYC).", "r²SCAN+rVV10 single point (16 atoms, 100 k-points): 24 s on 16 vCPUs (Intel Xeon).", "Together these used 8.0 vCPU-minutes."]}}